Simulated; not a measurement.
{"subject": "Segregation of Ge to the coincidence interface of Ru(0001) with O-terminated α-quartz SiO2(0001)", "series": ["Guests at the coincidence interface of Ru(0001) with O-terminated α-quartz SiO2(0001), in which the guest changes", "Ge at the interfaces of Ru (hcp), in which the other material or the faces that meet changes"], "method": "Plane-wave PAW r²SCAN, at a cutoff of 540 eV, with no spin–orbit coupling, zero-point energy or entropy. The periodic cell has 159 sites and one guest for every 0.82 nm² of the interface, 9.8 Å from its images. Its size is fixed, and its second interface, whose atoms are held, is 14.3 Å away across the Ru. The learned potential PET-MAD proposed forms at the interface from 41 starts. r²SCAN relaxed 7 of those forms, mostly the likeliest to be lowest. The perfect crystal, in a cell of 96 sites, was searched likewise. The starts had the guest both on sites and in holes, and an atom that it replaces goes to the perfect crystal. A guest beside a vacancy wasn't tried, and a large one may lie lower there. Nor was it tried on the sites of the SiO2 or inside that, where it may lie lower. Relaxations ran to 0.015 eV/Å, looser than the program's default, on 6 k-points with a Gaussian smearing of 0.25 eV. Each energy is a single point on 31 k-points, at a smearing of 0.15 eV, with a search for lower electronic states, extrapolated to no smearing. In those the program solves a few k-points and interpolates to the rest, which isn't its default, and the search's trials take a coarser mesh. The other cells' meshes are about as dense. The other methods are such single points on r²SCAN's lowest structures, scaled to their own volume of Ru: PBEsol (510 eV, lengths × 0.9954) and RPBE (510 eV, lengths × 1.0116). Neighbours are an element's atoms up to 1.25 times as far as its nearest. A segregation energy is a form's energy less that of the guest's lowest form in the perfect crystal, so a negative one means that the interface binds it. Whether the guest would dissolve or precipitate isn't tested.", "known_errors": "In our tests on 6 cases at interfaces, twice the area moved the lowest segregation energy by 0.04 eV on average (8% of the mean size, and at most 0.11 eV), and the change in the work of separation by 0.07 eV on average (8% of the mean size, and at most 0.18 eV). Harder searches on other potentials found a form over 0.05 eV lower, in the bulk or at the interface, in none of 20 random cases, and on the faces in 4 of 20. None of those tests had a compound wire or SiO2. ", "lab_check": "Too few measurements could be compared to pass or fail our segregation energies at interfaces. Against the only one, a loosely measured enthalpy at Al's interface with Al₂O₃, r²SCAN bound the guest too weakly, by 57% of the measured size.", "clean_interface": {"method": "r²SCAN", "surface_cells_of_wire_and_partner": [13, 4], "angle_between_their_shortest_lattice_vectors_deg": 13.9, "wire_strain_percent": 0, "partner_principal_strains_percent": [-0.9, -0.9], "wire_thickness_A": 14.3, "partner_thickness_A": 11.2, "wire_atoms_in_a_full_layer": 13, "wire_atoms_added_at_the_interface": 0, "wires_outer_layers": [{"atoms": 13, "spacing_from_the_partners_first_layer_A": 1.63}], "pairs_across_the_interface": {"Ru-O": {"shortest_A": 1.97, "within_2.54_A": {"pairs_per_nm2": 19.4, "mean_A": 2.16}}, "Ru-Si": {"shortest_A": 2.73, "within_3.08_A": {"pairs_per_nm2": 4.9, "mean_A": 2.97}}}, "work_of_parting_one_layer_within_the_wire_J_m2": 5.56, "bonds_that_the_partners_bare_face_formed_A": {"O-O": [1.61, 1.61, 1.61, 1.61]}, "found_by": "learned potentials' searches over translations and the number of the wire's atoms, with the lowest forms relaxed in r²SCAN. The orientation and termination were chosen, and the interface was kept sharp."}, "in_the_perfect_crystal": [{"form": "in place of Ru", "r²SCAN": {"site_without_the_guest": {"neighbours": "12 Ru at a mean 2.67 Å", "Voronoi_volume_A3": 13.5}, "guest_to_neighbours_A": {"Ru": [2.66, 2.66, 2.66, 2.66, 2.66, 2.66, 2.73, 2.73, 2.73, 2.73, 2.73, 2.73]}, "guest_Voronoi_volume_A3": 13.9, "largest_move_of_the_host_A": 0.03, "guest_Bader_charge_e": 0.19}}], "at_the_interface": [{"form": "in place of Ru, 0.9 Å from the plane (the roomiest site)", "such_places_per_nm2": 1.21, "r²SCAN": {"site_without_the_guest": {"neighbours": "9 Ru at a mean 2.65 Å and 3 O at a mean 2.99 Å", "Voronoi_volume_A3": 15.0}, "guest_to_neighbours_A": {"Ru": [2.53, 2.62, 2.64, 2.65, 2.65, 2.69, 2.72, 2.76, 2.76], "O": [3.0, 3.21, 3.33, 3.41, 3.49]}, "guest_Voronoi_volume_A3": 15.7, "largest_move_of_the_host_A": 0.15, "guest_Bader_charge_e": 0.22, "segregation_energy_eV": -1.12}}, {"form": "in place of Ru, 0.8 Å from the plane", "such_places_per_nm2": 1.21, "r²SCAN": {"site_without_the_guest": {"neighbours": "1 O at a mean 2.35 Å and 9 Ru at a mean 2.66 Å", "Voronoi_volume_A3": 14.6}, "guest_to_neighbours_A": {"Ru": [2.54, 2.62, 2.65, 2.66, 2.67, 2.67, 2.71, 2.73, 2.78], "O": [3.05, 3.19, 3.36, 3.4, 3.42, 3.79]}, "guest_Voronoi_volume_A3": 15.8, "largest_move_of_the_host_A": 0.57, "guest_Bader_charge_e": 0.22, "segregation_energy_eV": -1.02}}, {"form": "in place of Ru, 0.8 Å from the plane (the tightest site)", "such_places_per_nm2": 1.21, "r²SCAN": {"site_without_the_guest": {"neighbours": "1 O at a mean 1.97 Å and 9 Ru at a mean 2.64 Å", "Voronoi_volume_A3": 12.4}, "guest_off_that_site_A": 0.38, "guest_to_neighbours_A": {"O": [1.83]}, "guest_Voronoi_volume_A3": 13.2, "largest_move_of_the_host_A": 0.24, "guest_Bader_charge_e": 0.72, "segregation_energy_eV": -0.92}}, {"form": "in place of Ru, 0.8 Å from the plane", "such_places_per_nm2": 1.21, "r²SCAN": {"site_without_the_guest": {"neighbours": "2 O at a mean 2.10 Å, 9 Ru at a mean 2.71 Å and 1 Si at a mean 2.73 Å", "Voronoi_volume_A3": 12.5}, "guest_to_neighbours_A": {"O": [1.91], "Ru": [2.52, 2.53, 2.63, 2.64, 2.65, 2.72, 2.89, 2.91]}, "guest_Voronoi_volume_A3": 13.5, "largest_move_of_the_host_A": 0.88, "guest_Bader_charge_e": 0.6, "segregation_energy_eV": -0.82}}, {"form": "in place of Ru, 0.8 Å from the plane", "such_places_per_nm2": 1.21, "r²SCAN": {"site_without_the_guest": {"neighbours": "1 O at a mean 2.13 Å and 9 Ru at a mean 2.66 Å", "Voronoi_volume_A3": 13.9}, "guest_to_neighbours_A": {"Ru": [2.6, 2.61, 2.63, 2.67, 2.67, 2.73, 2.73, 2.75, 2.76], "O": [3.08, 3.18, 3.42, 3.81]}, "guest_Voronoi_volume_A3": 16.7, "largest_move_of_the_host_A": 1.01, "guest_Bader_charge_e": 0.22, "segregation_energy_eV": -0.68}}, {"form": "in place of Ru, 0.8 Å from the plane", "such_places_per_nm2": 1.21, "r²SCAN": {"site_without_the_guest": {"neighbours": "2 O at a mean 2.36 Å and 9 Ru at a mean 2.67 Å", "Voronoi_volume_A3": 13.7}, "guest_to_neighbours_A": {"Ru": [2.56, 2.62, 2.63, 2.65, 2.65, 2.67, 2.68, 2.71, 2.81], "O": [2.63, 3.04]}, "guest_Voronoi_volume_A3": 15.5, "largest_move_of_the_host_A": 0.67, "guest_Bader_charge_e": 0.3, "segregation_energy_eV": -0.68}}], "lowest_form": {"segregation_energy_eV": {"r²SCAN": -1.12, "PBEsol": -1.19, "RPBE": -1.06}, "agreement": "The methods agree on the sign. In r²SCAN, PBEsol and RPBE the interface binds the guest. They span 0.13 eV, or 11% of the largest."}, "cohesion": {"method": "The cell is parted between its two materials by 13 Å of vacuum, with a dipole correction, and relaxed. The change in the work of separation is the guest's energy on the faces less that in its lowest form at the interface (Rice and Wang's measure), so a positive one strengthens it and a negative one embrittles it. This is ideal brittle parting, with no plasticity, and it matters only as far as the guest gathers there. r²SCAN relaxed 3 of the potential's forms on the faces. The two materials stay joined at the cell's second interface.", "lab_check": "This sort missed its lab check, of the sign of a guest's effect on adhesion. With the guest in the lowest form that counted on either face, r²SCAN (in some cases r²SCAN+rVV10) had the right sign in 12 of 13 cases where it lowers a measured adhesion, and in 6 of 11 where it raises one (3 of 11 before we found values on oxides' faces unsound, and stopped counting them). With the guest kept on the wire's face those were 9 of 13 and 9 of 11. Most of the measurements are loose, and a bare face can be far more reactive than a real one.", "doubts": ["The bare oxygen-rich face is far more reactive than a real one, and the lowest way of pairing its oxygens wasn't searched for.", "Some of these results are doubtful; see the notes after them."], "with_the_guest_on_the_face_of_the_wire": {"form": "in place of Ru, 0.1 Å beyond the outermost plane of the face of Ru", "r²SCAN": {"site_without_the_guest": {"neighbours": "9 Ru at a mean 2.66 Å"}, "guest_to_neighbours_A": {"Ru": [2.72, 2.73, 2.73, 2.73, 2.73, 2.73, 2.73, 2.73, 2.74]}, "largest_move_of_the_host_A": 0.05, "guest_Bader_charge_e": 0.01, "change_in_work_function_eV": -0.04, "segregation_energy_eV": -1.7}, "change_in_work_of_separation_eV_per_guest": {"r²SCAN": -0.57, "PBEsol": -0.53, "RPBE": -0.51}, "at_this_coverage": {"r²SCAN": {"J_m2": -0.11, "percent_of_the_clean_work": -2.6}}, "agreement": "The methods agree on the sign. In r²SCAN, PBEsol and RPBE it lowers the work of this parting, which may not be the easiest. They span 0.06 eV, or 11% of the largest."}, "with_the_guest_on_the_face_of_the_other_material": "No value is given. That parting may be the easier one.", "notes_on_the_results": {"doubts": ["So its faces are metastable, and the value of a guest that disturbs them is unsure by up to about 3.3 eV."]}}, "structure": {"about": "The lowest form at the interface, relaxed in r²SCAN, in Å, from the guest outwards. The interface is normal to z.", "cell": [[9.465, 2.342, 0.0], [-6.761, 7.026, 0.0], [0.334, -0.033, 25.426]], "atoms": "Ge 0.00 0.00 0.00; Ru 0.07 -1.47 -2.05; Ru -1.34 0.91 -2.06; Ru 1.41 0.93 -2.04; Ru -1.37 -2.27 0.00; Ru -2.65 0.14 0.07; Ru 1.34 -2.32 0.24; Ru 2.71 0.25 0.11; Ru 1.29 2.43 0.23; Ru -1.30 2.44 0.01; O -0.18 2.40 1.80; O 2.28 1.15 1.94; O -2.62 0.10 2.05; O -0.52 -0.93 3.24; O 2.84 -1.28 1.57; Ru -2.66 -1.41 -2.00; Ru 2.72 -1.44 -1.92; Si -2.06 -1.20 2.81; Ru 0.05 3.23 -1.97; O -2.28 -2.46 1.78; Si 2.79 -0.11 2.81; O 0.47 -3.51 1.88; Ru 0.03 0.13 -4.12; Ru 1.39 -3.76 -1.97; Ru -1.32 -3.79 -2.02; O 1.90 -0.64 4.04; Ru -4.02 0.90 -2.00; Si -0.69 3.57 2.81; Ru 4.08 0.88 -1.95; Ru 2.72 3.22 -1.95; Ru -2.68 3.28 -1.97; Si 0.38 -0.88 4.57; Ru -4.03 2.40 0.04; Ru 4.19 -2.29 0.20; Ru -1.32 -2.21 -4.14; Ru 1.41 -2.22 -4.13; Ru -2.69 0.12 -4.14; Ru 2.74 0.12 -4.12; Ru 1.39 2.49 -4.11; Ru -1.33 2.49 -4.14; O -1.74 2.90 3.82; O -4.77 1.42 1.73; O -2.79 -1.63 4.19; Ru -5.32 0.17 0.08; O 4.26 0.25 3.33; Ru 5.52 0.16 0.06; O -0.05 0.32 5.56; O 0.51 4.22 3.66; O 0.27 -2.25 5.40; O 1.53 2.35 5.24; Ru 5.42 -1.44 -1.98; Ru 4.07 -2.20 -4.11; O 5.48 -2.28 1.84; Si -3.11 2.77 4.65; Ru -4.02 2.47 -4.11; Si 1.72 3.83 4.64; O -3.27 1.26 5.21; Ru 0.04 -1.43 -6.26; Ru -1.32 0.92 -6.26; Ru 1.39 0.92 -6.26; O -4.33 3.17 3.67; Si 0.65 1.56 6.34; Si -5.47 2.44 2.79; Ru -5.39 0.12 -4.11; Ru 5.44 0.14 -4.11; Ru -2.67 -1.43 -6.25; Ru 2.74 -1.43 -6.25; Si 5.19 0.32 4.65; Ru 0.03 3.25 -6.25; Ru 6.77 -2.18 0.02; Ru -6.76 2.51 0.03; Si -0.42 -3.15 6.55; Ru -1.32 -3.78 -6.25; Ru 1.38 -3.77 -6.26; O -0.48 2.50 7.01; O -4.73 -0.89 5.71; O 5.12 -1.14 5.33; O -0.93 -4.52 5.88; Ru -4.03 0.92 -6.26; Si -3.96 0.37 6.38; Ru 4.08 0.92 -6.24; Ru -2.68 3.26 -6.26; O -6.38 1.56 3.79; O 3.66 -3.25 5.91; O 3.10 -1.00 7.05; O 1.59 1.06 7.55; O -1.75 -2.48 7.18; O -2.84 -0.11 7.44; Si 4.30 -1.90 6.49; Ru 6.79 -2.22 -4.12; Ru -6.72 2.46 -4.11; Ru 0.04 0.14 -8.38; Ru 5.44 -1.43 -6.26; O 0.70 -3.44 7.69; Si 2.58 -0.01 8.22; Si -2.14 -1.33 8.25; Ru -1.32 -2.20 -8.40; Ru 1.39 -2.20 -8.40; Ru -2.68 0.13 -8.39; Ru 2.73 0.14 -8.40; O -5.08 1.24 7.14; Ru 1.38 2.48 -8.39; Ru -1.31 2.48 -8.41; Si -0.57 3.57 8.22; O -0.76 -0.88 8.92; Ru -6.73 0.92 -6.26; O 1.82 -0.88 9.34; Ru 4.08 -2.20 -8.40; O 5.36 -2.18 7.68; O 0.90 3.95 8.75; Ru -4.04 2.48 -8.41; O 3.80 0.78 8.88; Ru -5.39 0.15 -8.40; Ru 5.44 0.15 -8.38; O -3.84 2.68 8.93; O -3.14 -1.85 9.41; O -1.35 3.05 9.53; Si 0.37 -0.94 10.07; Si -5.29 2.32 8.32; Ru -1.32 0.91 -10.51; Ru 0.04 -1.43 -10.54; Ru 1.39 0.92 -10.53; Si 1.84 3.77 10.06; Si -2.81 2.82 10.16; Ru -2.66 -1.43 -10.53; Ru 2.74 -1.43 -10.55; O 0.09 0.35 11.00; Ru 6.79 -2.21 -8.40; Ru 0.03 3.25 -10.55; Ru -6.73 2.48 -8.41; Si 4.87 0.80 10.08; O 1.73 2.37 10.85; Ru -1.34 -3.76 -10.52; O 0.33 -2.24 11.06; Ru 1.38 -3.75 -10.57; Ru -4.04 0.91 -10.53; Ru 4.09 0.94 -10.51; Ru -2.68 3.28 -10.54; O -6.14 1.71 9.53; O -2.53 1.59 11.23; O -4.63 -0.15 10.90; Ru 5.44 -1.43 -10.50; O -1.20 -4.43 11.16; O 3.38 -3.06 11.18; O 4.53 -0.37 11.20; Ru 0.02 0.18 -12.53; Ru -6.72 0.92 -10.55; Ru -2.68 0.17 -12.54; Ru -1.27 -2.18 -12.58; Ru -1.36 2.45 -12.55; Ru 2.80 0.14 -12.57; Ru 1.40 2.45 -12.60; Ru 1.31 -2.19 -12.67; Ru -4.00 2.45 -12.58; Ru 4.11 -2.20 -12.61; Ru 5.40 0.09 -12.52; Ru -5.33 0.12 -12.60; Ru 6.81 -2.21 -12.58; Ru -6.83 2.49 -12.58"}, "run_times": ["relaxations with the learned potential PET-MAD, which propose the guest's sites, 3 runs (96 to 159 atoms): 141 to 527 s each on 16 vCPUs (AMD EPYC, Intel Xeon).", "r²SCAN relaxation, 4 runs (96 to 159 atoms): 108 to 1,566 s each on 8 vCPUs (AMD EPYC, Intel Xeon).", "r²SCAN single point, with a search for lower electronic states, in the DFT code, 2 runs (96 atoms): 428 to 840 s each on 16 vCPUs (AMD EPYC, AMD EPYC 9755).", "PBEsol stresses of the perfect crystal, for its lattice, in the DFT code (2 atoms): 13 s on 16 vCPUs (AMD EPYC).", "PBEsol single point, with a search for lower electronic states, in the DFT code, 2 runs (96 atoms): 361 to 668 s each on 8 vCPUs (AMD EPYC, Intel Xeon).", "RPBE stresses of the perfect crystal, for its lattice, in the DFT code (2 atoms): 13 s on 16 vCPUs (AMD EPYC).", "RPBE single point, with a search for lower electronic states, in the DFT code, 2 runs (96 atoms): 391 to 516 s each on 8 vCPUs (AMD EPYC).", "r²SCAN relaxation, 13 runs (159 atoms): 273 to 733 s each on 16 vCPUs (AMD EPYC, Intel Xeon, Intel Xeon 6975P-C).", "r²SCAN single point, with a search for lower electronic states, in the DFT code, 2 runs (159 atoms): 54 to 86 s each on one H200.", "r²SCAN single point, with a search for lower electronic states, in the DFT code, 7 runs (159 atoms): 55 to 98 s each on one H100.", "PBEsol single point, with a search for lower electronic states, in the DFT code, 2 runs (159 atoms): 25 to 41 s each on one H100.", "PBEsol single point, with a search for lower electronic states, in the DFT code, 2 runs (159 atoms): 25 to 33 s each on one H200.", "RPBE single point, with a search for lower electronic states, in the DFT code, 3 runs (159 atoms): 28 to 46 s each on one H100.", "r²SCAN relaxation (159 atoms): 20 s on one H200.", "r²SCAN relaxation, 4 runs (159 to 160 atoms): 23 to 24 s each on one H100.", "RPBE single point, with a search for lower electronic states, in the DFT code (159 atoms): 42 s on one H200."]}